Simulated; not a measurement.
{"formula": "AgCuSb2Se4", "space_group": "C2", "property": "band gap", "method": {"name": "HSE06, without phonons or spin–orbit coupling, but for the values that name the coupling", "program": "dft", "known_error": "In our tests on 80 compounds of Cu or Ag, HSE06 missed the measured gap by 0.35 eV on average, and was usually too narrow."}, "notes": ["HSE06's band edges were sought on its k-mesh, at points where the ground state's bands lie at or near their edges, and where its own levels pointed to a narrower gap. So a place that symmetry doesn't fix is usually taken from those bands, and is only rough.", "The change that spin–orbit coupling makes to the gap is from HSE06 made self-consistent with it.", "Coordinates of k are in the reciprocal axes of the conventional cell.", "The remaining notes are on the crystal's structure and ground state.", "r²SCAN+rVV10 puts Cu's and Ag's filled d levels too high, so such a compound's gap is typically 0.6 to 1.1 eV too narrow, and can close."], "structure": {"cell": {"a": 13.141, "b": 4.528, "c": 6.884, "beta": 106.73}, "sites": [["Ag", "2a", 0, 0, 0], ["Cu", "2b", 0, 0.4859, 0.5], ["Sb", "4c", 0.2495, 0.867, 0.7446], ["Se", "4c", 0.1197, 0.7559, 0.3542], ["Se", "4c", 0.119, 0.2735, 0.8095]], "relaxed_in": "r²SCAN+rVV10", "starting_structure": "a calculated one from the Alexandria database"}, "values": {"band_gap_eV": 0.31, "gap_type": "indirect", "valence_top_at": "near k = (0, 0.31, 0)", "conduction_bottom_at": "zone-boundary point k = (1, 0, 0)", "least_direct_gap_eV": 0.93, "least_direct_gap_at": "near k = (0.65, 0, −0.05)", "band_gap_with_spin_orbit_eV": 0.25, "least_direct_gap_with_spin_orbit_eV": 0.81}, "ground_state": {"method": "r²SCAN+rVV10", "program": "dft", "energy_above_hull_meV_per_atom": 45, "band_gap_eV": 0.0, "band_gap_with_spin_orbit_eV": 0.0, "magnetic_order": "none"}, "run_times": {"this_property": ["HSE06 single point with band energies, 6 runs (8 atoms): from 34 s (50 k-points, bands at 8 k-points) to 82 s (80 k-points, bands at 10 k-points) on 16 vCPUs (AMD EPYC), summing to 4.9 min.", "HSE06 single point, 2 runs (8 atoms): 72 s (50 k-points) and 2.1 min (80 k-points) on 16 vCPUs (AMD EPYC).", "HSE06+SOC single point with band energies, 3 runs (8 atoms, 50 k-points): from 3.3 min (bands at 4 k-points) to 3.5 min (bands at 10 k-points) on 32 vCPUs (AMD EPYC), summing to 10 min.", "Together these used 7.7 vCPU-hours."]}}